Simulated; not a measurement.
{"formula": "Ti5TaAl4", "space_group": "P4/mmm", "property": "relaxed structure and formation energy", "method": {"name": "r²SCAN", "program": "dft", "known_error": "On alloys and other crystals with few anions or none in our tests, it missed measured formation enthalpies by 0.05 eV per atom and volumes by 1.5% on average. Its competing phases and elements may have used any of our builds. Put on one zero, their energies agreed within 0.13 meV per atom in nine of ten, but about one magnetic run in fifty ended in another state."}, "notes": ["A learned potential took the relaxation's first steps, and DFT finished it. No distortion of lower symmetry was looked for, except any that an order of spins or orbitals brings, so the crystal may be unstable against one.", "The values with spin–orbit coupling rest on a further run, with no atom moved and the spins started along c. All the others leave it out.", "The hull is built from a list of measured and predicted phases of these elements, in the same method. Most of those were relaxed by a learned potential and then loosely by DFT, which in a few left the potential's cell as it was.", "In our tests the cohesive energies of 22 transition metals missed by 0.4 eV per atom on average, and a compound carries its elements' errors in proportion.", "The states at the Fermi level are averaged over about 0.1 eV.", "A label such as Ti1 counts that element's sites, in the structure's order.", "The formation energy is relative to ω-Ti (lower in r²SCAN than its usual form), bcc Ta and fcc Al.", "Our list of phases has no other structure of this formula, so none was compared.", "r²SCAN can give a metal moments that are too large, or that the real one lacks, and can choose the wrong order."], "caution": "Some of these results are doubtful; see the notes after them.", "values": {"formation_energy_eV_per_atom": -0.296, "energy_above_hull_meV_per_atom": 89, "cohesive_energy_eV_per_atom": 4.87, "band_gap_eV": 0.0, "states_at_fermi_level_per_eV_per_atom": 0.61, "unenhanced_sommerfeld_coefficient_mJ_per_K2_per_mol_of_atoms": 1.43, "density_g_per_cm3": 5.32, "volume_Å3_per_atom": 16.5, "magnetic_order": "ferrimagnetic", "kind_of_order_is_decided_in_this_method": false, "net_moment_μB_per_formula_unit": 1.09, "formation_energy_with_spin_orbit_eV_per_atom": -0.297, "band_gap_with_spin_orbit_eV": 0.0, "states_at_fermi_level_with_spin_orbit_per_eV_per_atom": 0.61, "dimensions_of_bonding": 3, "is_polar": false, "nearest_neighbours_Å": {"Ti–Al": 2.77, "Ti–Ta": 2.81}, "neighbours": {"Ti1": "8 Al at 2.77 Å and 6 Ti (2 at 2.90 and 4 at 3.33 Å)", "Ti2": "8 Al (4 at 2.77 and 4 at 2.80 Å) and 6 Ti (1 at 2.90, 1 at 3.00 and 4 at 3.33 Å)", "Ti3": "4 Al at 2.79 Å, 4 Ta at 2.81 Å and 6 Ti (1 at 3.00, 1 at 3.05 and 4 at 3.33 Å)", "Ta": "8 Ti at 2.81 Å, 2 Al at 3.02 Å and 4 Ta at 3.33 Å", "Al1": "8 Ti at 2.77 Å and 2 Al at 2.90 and 2.96 Å", "Al2": "8 Ti (4 at 2.79 and 4 at 2.80 Å), 1 Al at 2.96 Å and 1 Ta at 3.02 Å"}, "lowest_mixture_of_other_formulas": [{"formula": "TiAl", "space_group": "P4/mmm", "share_of_atoms": 0.5, "formation_energy_eV_per_atom": -0.444, "structure_is_from": "the Materials Project"}, {"formula": "TiTaAl", "space_group": "P6_3/mmc", "share_of_atoms": 0.3, "formation_energy_eV_per_atom": -0.349, "structure_is_by_analogy": true}, {"formula": "Ti3Al", "space_group": "P6_3/mmc", "share_of_atoms": 0.2, "formation_energy_eV_per_atom": -0.296, "structure_is_from": "the Materials Project"}], "energy_above_that_mixture_meV_per_atom": 89}, "structure": {"cell": {"a": 3.333, "c": 14.855}, "sites": [["Ti", "1a", 0, 0, 0], ["Ti", "2g", 0, 0, 0.1953], ["Ti", "2g", 0, 0, 0.3973], ["Ta", "1d", 0.5, 0.5, 0.5], ["Al", "2h", 0.5, 0.5, 0.0975], ["Al", "2h", 0.5, 0.5, 0.297]], "relaxed_in": "r²SCAN", "before_relaxation": {"source": "a calculated one from the Alexandria database", "space_group": "P4/mmm", "cell": {"a": 3.321, "c": 14.957}, "sites": [["Ti", "1a", 0, 0, 0], ["Ti", "2g", 0, 0, 0.1943], ["Ti", "2g", 0, 0, 0.3974], ["Ta", "1d", 0.5, 0.5, 0.5], ["Al", "2h", 0.5, 0.5, 0.0963], ["Al", "2h", 0.5, 0.5, 0.2974]]}}, "notes_on_the_results": {"notes": ["The magnetic order is undecided, since the lowest states are too close to rank with confidence."]}, "run_times": {"relaxation_and_ground_state": ["The learned potential PET-MAD, first guess at the structure, which DFT may not use (10 atoms): 9 s on 4 vCPUs (AMD EPYC).", "r²SCAN single point, 6 runs (10 atoms): from 6 s (256 k-points, light settings) to 61 s (256 k-points, spin-polarised, light settings) on 4 vCPUs (AMD EPYC), summing to 2.1 min.", "r²SCAN single point, 9 runs (20 atoms, spin-polarised): from 11 s to 34 s (both of those: 128 k-points, light settings) on 16 vCPUs (AMD EPYC), summing to 2.8 min.", "r²SCAN relaxation, 3 runs (spin-polarised): from 24 s (20 atoms, 128 k-points, 5 steps) to 36 s (20 atoms, 256 k-points, 4 steps) on 16 vCPUs, summing to 90 s.", "r²SCAN single point, 2 runs (20 atoms, 128 k-points, spin-polarised, light settings): 64 to 69 s each on 16 vCPUs (AMD EPYC).", "r²SCAN single point with band energies (10 atoms, 512 k-points, bands at 141 k-points, spin-polarised): 14 s on 16 vCPUs (AMD EPYC).", "r²SCAN single point with density of states (10 atoms, 144 k-points, 1,152-point k-mesh for the density of states, spin-polarised): 12 s on 16 vCPUs (AMD EPYC).", "r²SCAN+SOC single point with density of states (10 atoms, 144 k-points, 1,152-point k-mesh for the density of states): 27 s on 16 vCPUs (AMD EPYC).", "Together these used 2.1 vCPU-hours."]}}